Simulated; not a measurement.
{"formula": "Sc12TiIn3", "space_group": "P4/mmm", "property": "relaxed structure and formation energy", "method": {"name": "r²SCAN", "program": "dft", "known_error": "On alloys and other crystals with few anions or none in our tests, it missed measured formation enthalpies by 0.05 eV per atom and volumes by 1.5% on average. Its competing phases and elements may have used any of our builds. Put on one zero, their energies agreed within 0.13 meV per atom in nine of ten, but about one magnetic run in fifty ended in another state."}, "notes": ["A learned potential took the relaxation's first steps, and DFT finished it. No distortion of lower symmetry was looked for, except any that an order of spins or orbitals brings, so the crystal may be unstable against one.", "The hull is built from a list of measured and predicted phases of these elements, in the same method. Most of those were relaxed by a learned potential and then loosely by DFT, which in a few left the potential's cell as it was.", "In our tests the cohesive energies of 22 transition metals missed by 0.4 eV per atom on average, and a compound carries its elements' errors in proportion.", "The states at the Fermi level are averaged over about 0.1 eV.", "A label such as Sc1 counts that element's sites, in the structure's order.", "The formation energy is relative to hcp Sc (ferromagnetic in r²SCAN, unlike the real metal; the moments lower that metal by about 40 meV per Sc atom), ω-Ti (lower in r²SCAN than its usual form) and tetragonal In.", "Our list of phases has no other structure of this formula, so none was compared.", "r²SCAN can give a metal moments that are too large, or that the real one lacks, and can choose the wrong order."], "structure": {"cell": {"a": 4.508, "c": 18.217}, "sites": [["Sc", "1a", 0, 0, 0], ["Sc", "1b", 0, 0, 0.5], ["Sc", "2g", 0, 0, 0.2527], ["Sc", "4i", 0, 0.5, 0.1244], ["Sc", "4i", 0, 0.5, 0.3753], ["Ti", "1c", 0.5, 0.5, 0], ["In", "1d", 0.5, 0.5, 0.5], ["In", "2h", 0.5, 0.5, 0.2507]], "relaxed_in": "r²SCAN", "before_relaxation": {"source": "a calculated one from the Alexandria database", "space_group": "P4/mmm", "cell": {"a": 4.497, "c": 18.134}, "sites": [["Sc", "1a", 0, 0, 0], ["Sc", "1b", 0, 0, 0.5], ["Sc", "2g", 0, 0, 0.2505], ["Sc", "4i", 0, 0.5, 0.1211], ["Sc", "4i", 0, 0.5, 0.3745], ["Ti", "1c", 0.5, 0.5, 0], ["In", "1d", 0.5, 0.5, 0.5], ["In", "2h", 0.5, 0.5, 0.2498]]}}, "values": {"formation_energy_eV_per_atom": -0.237, "energy_above_hull_meV_per_atom": 49, "cohesive_energy_eV_per_atom": 4.0, "band_gap_eV": 0.0, "states_at_fermi_level_per_eV_per_atom": 0.68, "unenhanced_sommerfeld_coefficient_mJ_per_K2_per_mol_of_atoms": 1.6, "density_g_per_cm3": 4.18, "volume_Å3_per_atom": 23.14, "magnetic_order": "ferrimagnetic", "kind_of_order_is_decided_in_this_method": true, "net_moment_μB_per_formula_unit": 3.26, "dimensions_of_bonding": 3, "is_polar": false, "nearest_neighbours_Å": {"Sc–Sc": 3.17, "Sc–In": 3.19, "Sc–Ti": 3.19}, "neighbours": {"Sc1": "4 Ti at 3.19 Å and 8 Sc at 3.20 Å [cuboctahedron]", "Sc2, Sc3 and Sc5": "4 In at 3.19 to 3.20 Å and 8 Sc at 3.17 to 3.25 Å [cuboctahedron]", "Sc4": "8 Sc (4 at 3.19, 2 at 3.20 and 2 at 3.25 Å), 2 Ti at 3.20 Å and 2 In at 3.22 Å [cuboctahedron]", "Ti": "12 Sc (4 at 3.19 and 8 at 3.20 Å) [cuboctahedron]", "In1 and In2": "12 Sc at 3.19 to 3.22 Å [cuboctahedron]"}, "lowest_mixture_of_other_formulas": [{"formula": "Sc3In", "space_group": "P6_3/mmc", "share_of_atoms": 0.75, "formation_energy_eV_per_atom": -0.382, "structure_is_from": "the Materials Project"}, {"formula": "Sc", "share_of_atoms": 0.188}, {"formula": "Ti", "share_of_atoms": 0.062}], "energy_above_that_mixture_meV_per_atom": 49}, "run_times": {"relaxation_and_ground_state": ["The learned potential PET-MAD, first guess at the structure, which DFT may not use (16 atoms): 8 s on 4 vCPUs (AMD EPYC).", "r²SCAN single point, 2 runs (16 atoms): 23 s (144 k-points, light settings) and 29 s (32 k-points, spin-polarised) on 4 vCPUs (Intel Xeon).", "r²SCAN single point, 51 runs (spin-polarised): from 11 s (16 atoms, 144 k-points, light settings) to 4.3 min (32 atoms, 72 k-points, light settings) on 16 vCPUs, summing to 32 min.", "r²SCAN relaxation, 2 runs (16 atoms, 98 k-points, spin-polarised): 23 s (4 steps) and 29 s (5 steps) on 16 vCPUs (AMD EPYC).", "r²SCAN single point with band energies (16 atoms, 576 k-points, bands at 77 k-points, spin-polarised): 66 s on 16 vCPUs (AMD EPYC).", "Together these used 9.2 vCPU-hours."]}}